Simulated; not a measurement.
{"formula": "Pt3Ag2", "space_group": "P-3m1", "property": "relaxed structure and formation energy", "method": {"name": "r²SCAN", "program": "dft", "known_error": "On alloys and other crystals with few anions or none in our tests, it missed measured formation enthalpies by 0.05 eV per atom and volumes by 1.5% on average. Its competing phases and elements may have used any of our builds. Put on one zero, their energies agreed within 0.13 meV per atom in nine of ten, but about one magnetic run in fifty ended in another state."}, "notes": ["A learned potential took the relaxation's first steps, and DFT finished it. No distortion of lower symmetry was looked for, except any that an order of spins or orbitals brings, so the crystal may be unstable against one.", "The values with spin–orbit coupling rest on a further run, with no atom moved. All the others leave it out.", "The hull is built from a list of measured and predicted phases of these elements, in the same method. Most of those were relaxed by a learned potential and then loosely by DFT, which in a few left the potential's cell as it was.", "In our tests the cohesive energies of 22 transition metals missed by 0.4 eV per atom on average, and a compound carries its elements' errors in proportion.", "The states at the Fermi level are averaged over about 0.1 eV.", "A label such as Pt1 counts that element's sites, in the structure's order.", "The formation energy is relative to fcc Pt and fcc Ag."], "caution": "Some of these results are doubtful; see the notes after them.", "structure": {"cell": {"a": 2.766, "c": 12}, "sites": [["Pt", "1a", 0, 0, 0], ["Pt", "2d", "1/3", "2/3", 0.3996], ["Ag", "2d", "1/3", "2/3", 0.7998]], "relaxed_in": "r²SCAN", "before_relaxation": {"source": "a calculated one from the Alexandria database", "space_group": "P-3m1", "cell": {"a": 2.791, "c": 12.098}, "sites": [["Pt", "1a", 0, 0, 0], ["Pt", "2d", "1/3", "2/3", 0.4004], ["Ag", "2d", "1/3", "2/3", 0.7994]]}}, "values": {"formation_energy_eV_per_atom": -0.036, "energy_above_hull_meV_per_atom": 29, "cohesive_energy_eV_per_atom": 4.59, "band_gap_eV": 0.0, "states_at_fermi_level_per_eV_per_atom": 0.68, "unenhanced_sommerfeld_coefficient_mJ_per_K2_per_mol_of_atoms": 1.6, "density_g_per_cm3": 16.73, "volume_Å3_per_atom": 15.9, "magnetic_order": "none", "formation_energy_with_spin_orbit_eV_per_atom": -0.028, "band_gap_with_spin_orbit_eV": 0.0, "states_at_fermi_level_with_spin_orbit_per_eV_per_atom": 0.61, "dimensions_of_bonding": 3, "is_polar": false, "nearest_neighbours_Å": {"Ag–Ag": 2.77, "Pt–Pt": 2.77}, "neighbours": {"Pt1": "6 Pt at 2.77 Å and 6 Ag at 2.88 Å [cuboctahedron]", "Pt2": "9 Pt (6 at 2.77 and 3 at 2.89 Å) and 3 Ag at 2.88 Å [anticuboctahedron]", "Ag": "6 Ag at 2.77 Å and 6 Pt at 2.88 Å [cuboctahedron]"}, "lowest_mixture_of_other_formulas": [{"formula": "PtAg", "space_group": "R-3m", "share_of_atoms": 0.8, "formation_energy_eV_per_atom": -0.082, "structure_is_from": "the Materials Project"}, {"formula": "Pt", "share_of_atoms": 0.2}], "energy_above_that_mixture_meV_per_atom": 29}, "notes_on_the_results": {"notes": ["Another structure of this formula, one from Alexandria in space group R-3m, lies 7 meV per atom below the crystal. That structure has a formation energy of −0.044 eV per atom and 15.9 Å³ per atom, and is listed with 5 atoms in its primitive cell. On its own mesh of k-points, that structure's gap is zero in r²SCAN.", "No lower state came from starting with parallel or opposed spins. The first, coarse run had moments, which died in the relaxation."]}, "run_times": {"relaxation_and_ground_state": ["The learned potential PET-MAD, first guess at the structure, which DFT may not use (5 atoms): 9 s on 4 vCPUs (AMD EPYC).", "r²SCAN single point, 14 runs: from 5 s (5 atoms, 441 k-points, light settings) to 26 s (10 atoms, 338 k-points, spin-polarised, light settings) on 4 vCPUs (Intel Xeon), summing to 2.9 min.", "r²SCAN single point, 4 runs (10 atoms, spin-polarised, light settings): from 10 s (288 k-points) to 16 s (384 k-points) on 16 vCPUs (Intel Xeon), summing to 51 s.", "r²SCAN relaxation, 3 runs (5 atoms, 4 steps): from 7 s (1,296 k-points) to 16 s (507 k-points, spin-polarised) on 16 vCPUs, summing to 33 s.", "r²SCAN single point with band energies (5 atoms, 784 k-points, bands at 308 k-points): 19 s on 4 vCPUs (Intel Xeon).", "r²SCAN single point with density of states (5 atoms, 324 k-points, 2,592-point k-mesh for the density of states): 11 s on 4 vCPUs (Intel Xeon).", "r²SCAN+SOC single point with density of states (5 atoms, 324 k-points, 2,592-point k-mesh for the density of states): 13 s on 16 vCPUs (Intel Xeon).", "Together these used 40 vCPU-minutes."]}}